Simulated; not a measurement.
{"formula": "GeVO(PO4)", "space_group": "P-1", "property": "orbital make-up of the electronic states", "method": {"name": "r²SCAN+U (U = 1 eV on V), with Löwdin's projections of the states", "program": "our DFT code", "known_error": "In our tests on eleven compounds of Cr to Ni, VASP's U, which acts on other orbitals than our DFT code's, gave the d states 1 to 9 points more of the valence edge, in one made the lowest empty state another band's, and moved the d states' centre up by up to 0.4 eV and the anion's p down by up to 0.6 in the five where those were compared, while another choice of orbitals often changes a share by 10 to 60% of itself."}, "notes": ["Our DFT code projects the states on free atoms' orbitals, made orthogonal by Löwdin's method, and our own script averages over energy, so counts and shares are approximate.", "A shell's centre is the mean energy of the middle 80% of its filled states, over all its element's atoms, and its marks are the means around their 10% and 90% points. Its count includes its share of the bonds, so a formally empty shell has one too.", "What a shell has below the lowest energy that is counted, as in the 2s bands of N, O and F, is left out, so its count can be short.", "Energies are from the valence-band top, and states are counted down to −12 eV, or −17 for Ge 4s. A shell may have gaps between its marks, so its centre is a mean and needn't be a level. Weight in a distant band can pull a mark far out, and the centre too.", "The U lowers the filled states of the shell that it acts on and raises the empty ones, so these figures depend on its size.", "The shares of the highest filled and the lowest empty state are means over any states that are degenerate with them. Those within 0.3 eV can differ, since a flatter band nearby can outweigh that state.", "The rest of the states lies in shells that aren't named, such as most elements' outer s, or in no orbital, as between the atoms. Most metals' empty p shells aren't projected on, so their neighbours' counts and shares take in part of that weight.", "The remaining notes are on the crystal's structure and ground state.", "In our tests on oxides, the gap in r²SCAN with a U missed measured ones by 0.5 eV on average, and was about as often too wide as too narrow.", "r²SCAN+U can choose the wrong magnetic order, or give one to a crystal that really has none."], "caution": "The crystal's structure or ground state is in some doubt; see the notes after the results.", "structure": {"cell": {"a": 5.238, "b": 6.529, "c": 6.826, "alpha": 112.48, "beta": 107.46, "gamma": 95.79}, "sites": [["Ge", "2i", 0.1555, 0.274, 0.0178], ["V", "2i", 0.3366, 0.8597, 0.7437], ["P", "2i", 0.3289, 0.3081, 0.6063], ["O", "2i", 0.0681, 0.2722, 0.4109], ["O", "2i", 0.274, 0.1689, 0.7372], ["O", "2i", 0.2782, 0.0208, 0.0372], ["O", "2i", 0.4369, 0.7585, 0.4727], ["O", "2i", 0.4216, 0.5654, 0.7828]], "relaxed_in": "r²SCAN+U (U = 1 eV on V)", "starting_structure": "a calculated one from the Open Quantum Materials Database"}, "values": {"filled_shells": {"Ge 4s": {"electrons_per_atom": 1.6, "centre_eV": -5.14, "lower_mark_eV": -9.7, "upper_mark_eV": -1.1}, "Ge 4p": {"electrons_per_atom": 1.2, "centre_eV": -4.16, "lower_mark_eV": -7.8, "upper_mark_eV": -1.0}, "V 3d": {"electrons_per_atom": 3.1, "centre_eV": -2.36, "lower_mark_eV": -6.7, "upper_mark_eV": -0.2}, "P 3p": {"electrons_per_atom": 1.0, "centre_eV": -7.1, "lower_mark_eV": -8.5, "upper_mark_eV": -4.3}, "O 2p": {"electrons_per_atom": 5.0, "centre_eV": -4.77, "lower_mark_eV": -8.3, "upper_mark_eV": -2.5}}, "shares_within_0.3_eV_of_the_valence_band_top_percent": {"V 3d": 60, "O 2p": 24, "Ge 4p": 8, "Ge 4s": 6, "the rest": 2}, "shares_within_0.3_eV_of_the_conduction_band_bottom_percent": {"V 3d": 86, "O 2p": 10, "Ge 4p": 1, "P 3p": 1, "the rest": 2}, "shares_of_the_highest_filled_state_percent": {"V 3d": 54, "O 2p": 26, "Ge 4p": 10, "Ge 4s": 8, "the rest": 2}, "shares_of_the_lowest_empty_state_percent": {"V 3d": 92, "O 2p": 5, "P 3p": 1, "the rest": 1}}, "ground_state": {"method": "r²SCAN+U", "program": "our DFT code", "energy_above_hull_meV_per_atom": 45, "magnetic_order": "antiferromagnetic"}, "notes_on_the_results": {"notes": ["The remaining notes are on the crystal's structure and ground state.", "The electrons with a U may settle in several states, and this is the lowest that a search found in this cell."]}, "run_times": {"this_property": ["Our DFT code, r²SCAN+U single point with density of states (32 atoms, 60 k-points, 495-point k-mesh for the density of states, spin-polarised): 3.3 min on 16 vCPUs (AMD EPYC)."]}}